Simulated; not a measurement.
{"formula": "La2CF", "space_group": "R3m", "property": "electric field gradients and quadrupole couplings", "method": {"name": "r²SCAN", "program": "dft", "known_error": "In our tests on 74 crystals, 83 quadrupole couplings of various elements lay typically 10% from the measured ones, and within 25% four times in five, though small ones can be far off."}, "notes": ["The gradients are for atoms at rest. Vzz is the tensor's principal value of largest size. A coupling is the size of eQVzz/h, for the isotope's tabulated quadrupole moment Q (Stone, IAEA, INDC(NDS)-0833, 2021). A site's number counts its element's sites in the structure's order."], "caution": "Some of these results are doubtful; see the notes after them.", "structure": {"cell": {"a": 3.71, "c": 20.054}, "sites": [["La", "3a", 0, 0, 0], ["La", "3a", 0, 0, 0.188], ["C", "3a", 0, 0, 0.5935], ["F", "3a", 0, 0, 0.4239]], "relaxed_in": "r²SCAN", "starting_structure": "a calculated one from the Alexandria database"}, "values": {"sites": {"La1": {"Vzz_1e21_V_per_m2": 2.28, "asymmetry": 0.0, "Vzz_axis": "along c", "isotope": "139La", "quadrupole_coupling_size_MHz": 11.4, "highest_NQR_line_MHz": 2.44}, "La2": {"Vzz_1e21_V_per_m2": -0.05, "asymmetry": 0.0, "Vzz_axis": "along c", "isotope": "139La", "quadrupole_coupling_size_MHz": 0.233, "highest_NQR_line_MHz": 0.05}, "C": {"Vzz_1e21_V_per_m2": 0.36, "asymmetry": 0.0}, "F": {"Vzz_1e21_V_per_m2": -0.24, "asymmetry": 0.0}}}, "ground_state": {"method": "r²SCAN", "program": "dft", "energy_above_hull_meV_per_atom": 69, "magnetic_order": "none"}, "notes_on_the_results": {"notes": ["At C and F, a coarser mesh of k-points may change the gradient by up to a quarter, or by 0.04 × 10²¹ V/m² where it is small.", "The remaining notes are on the crystal's structure and ground state.", "Another structure of this formula, one built by analogy in space group R-3m, lies 65 meV per atom below the crystal."]}, "run_times": {"this_property": ["r²SCAN single point with electric field gradients (4 atoms, 13,500 k-points): 15 s on 16 vCPUs (AMD EPYC).", "r²SCAN single point with electric field gradients (4 atoms, 5,324 k-points): 45 s on 4 vCPUs (Intel Xeon).", "Together these used 7.0 vCPU-minutes."]}}